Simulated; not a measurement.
{"formula": "Ag2Cr3TaS8", "space_group": "P222_1", "property": "electric field gradients and quadrupole couplings", "method": {"name": "r²SCAN", "program": "dft", "known_error": "In our tests on 74 crystals, none a known magnet or with a U, 83 quadrupole couplings lay typically 10% from the measured ones, but small ones can be far off, and in four salts with nearly degenerate d orbitals Fe's Mössbauer splittings were mostly 1.6 to 3 times too large."}, "notes": ["The gradients are for atoms at rest. Vzz is the tensor's principal value of largest size. A coupling is the size of eQVzz/h, for the isotope's tabulated quadrupole moment Q (Stone, IAEA, INDC(NDS)-0833, 2021). A site's number counts its element's sites in the structure's order.", "Spin–orbit coupling is left out, which can move the gradients at and beside Ta. In our tests it moved some heavy elements' by next to nothing, and Bi's in Bi₂Se₃ by over half.", "The gradients are those of the magnetic state, whose order, uneven filling of the orbitals or slight distortion can give a site a gradient or an asymmetry that the structure's symmetry forbids. Where it makes a site's atoms differ, the largest is given. An NQR line leaves out the hyperfine field of that order, which would split it.", "The remaining notes are on the crystal's structure and ground state.", "Without a U, r²SCAN can turn an insulating sulfide or selenide with moments into a metal, as r²SCAN did GaV₄S₈ in our tests, though most such metals had no gap in HSE06 either.", "r²SCAN can give a metal moments that are too large, or that the real one lacks, and can choose the wrong order."], "caution": "Some of these results are doubtful; see the notes after them.", "structure": {"cell": {"a": 7.315, "b": 10.181, "c": 7.256}, "sites": [["Ag", "2c", 0, 0.1153, 0.25], ["Ag", "2d", 0.5, 0.3579, 0.25], ["Cr", "2a", 0.5017, 0, 0], ["Cr", "4e", 0.2549, 0.2463, 0.7528], ["Ta", "2b", 0.0328, 0.5, 0], ["S", "4e", 0.0043, 0.2634, 0.5249], ["S", "4e", 0.2314, 0.4931, 0.7422], ["S", "4e", 0.2812, 0.0142, 0.7518], ["S", "4e", 0.4978, 0.2354, 0.5347]], "relaxed_in": "r²SCAN", "starting_structure": "a calculated one from the Materials Project"}, "values": {"sites": {"Ag1": {"Vzz_1e21_V_per_m2": -4.17, "asymmetry": 0.79}, "Ag2": {"Vzz_1e21_V_per_m2": -7.57, "asymmetry": 0.52}, "Cr1": {"Vzz_1e21_V_per_m2": -1.3, "asymmetry": 0.05, "isotope": "53Cr", "quadrupole_coupling_size_MHz": 4.73, "highest_NQR_line_MHz": 2.37}, "Cr2": {"Vzz_1e21_V_per_m2": -1.05, "asymmetry": 0.94, "isotope": "53Cr", "quadrupole_coupling_size_MHz": 3.82, "highest_NQR_line_MHz": 2.17}, "Ta": {"Vzz_1e21_V_per_m2": -17.0, "asymmetry": 0.29, "isotope": "181Ta", "quadrupole_coupling_size_MHz": 1304, "highest_NQR_line_MHz": 277}, "S1": {"Vzz_1e21_V_per_m2": -2.05, "asymmetry": 0.29, "Vzz_axis": "at 22° to its shortest bond (to Ta)", "isotope": "33S", "quadrupole_coupling_size_MHz": 3.44, "highest_NQR_line_MHz": 1.74}, "S2": {"Vzz_1e21_V_per_m2": -2.17, "asymmetry": 0.86, "Vzz_axis": "towards a neighbouring Ta", "isotope": "33S", "quadrupole_coupling_size_MHz": 3.64, "highest_NQR_line_MHz": 2.03}, "S3": {"Vzz_1e21_V_per_m2": -1.77, "asymmetry": 0.87, "Vzz_axis": "along c", "isotope": "33S", "quadrupole_coupling_size_MHz": 2.97, "highest_NQR_line_MHz": 1.66}, "S4": {"Vzz_1e21_V_per_m2": -1.7, "asymmetry": 0.43, "Vzz_axis": "towards a neighbouring Cr", "isotope": "33S", "quadrupole_coupling_size_MHz": 2.85, "highest_NQR_line_MHz": 1.47}}}, "ground_state": {"method": "r²SCAN", "program": "dft", "energy_above_hull_meV_per_atom": 14, "magnetic_order": "ferromagnetic", "kind_of_order_is_decided_in_this_method": false}, "notes_on_the_results": {"notes": ["By Löwdin's projections, S1's p orbital along the axis of Vzz holds 1.58 electrons, and the two across it 1.57 each on average; S2's p orbital along the axis of Vzz holds 1.54 electrons, and the two across it 1.55 each on average; S3's p orbital along the axis of Vzz holds 1.60 electrons, and the two across it 1.57 each on average. These counts move charge from anions to cations, so they compare only between sites with like neighbours, and to about 0.03 electron. In our tests an imbalance of under 0.2 electron followed the gradient poorly.", "At Ag1, Ag2, Cr1, Cr2 and Ta, a coarser mesh of k-points may change the gradient by up to a quarter, or by 0.04 × 10²¹ V/m² where it is small.", "Where the asymmetry is near 1, Vzz's sign and axis say little.", "The remaining notes are on the crystal's structure and ground state.", "The crystal lies 14 meV per atom above another structure of this formula, one from the Materials Project in space group Pmna.", "The magnetic order is undecided, since the lowest states are too close to rank with confidence."]}, "run_times": {"this_property": ["r²SCAN single point with electric field gradients, 2 runs (28 atoms, spin-polarised): 87 s (96 k-points) and 2.6 min (200 k-points) on 16 vCPUs (AMD EPYC).", "r²SCAN single point (28 atoms, 200 k-points, spin-polarised): 2.9 min on 16 vCPUs (AMD EPYC).", "Together these used 1.9 vCPU-hours."]}}